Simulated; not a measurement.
{"material": "amorphous SiO₂/largely crystalline HfO₂ with an oxide layer of 75% Sr and 25% Al", "family": "dipole layers between amorphous silica and largely crystalline hafnia", "design": {"dopant": "Al", "codopant": "Sr", "share": 75}, "added_cations_1e14_per_cm2": {"Al": 1.81, "Sr": 5.44}, "method": "Learned potentials made this structure. NEP89 quenched the two films, and PET-MAD relaxed them, and then, with every mass set to 25 u, melted the middle of the stack at 5000 K, held it at 3200 K for 4.5 ps, cooled it to 1400 K in 9 ps and then to 100 K, and relaxed it. r²SCAN at 500 eV (PAW, Γ point, dipole correction) then relaxed it for up to 12 steps, towards 0.12 eV/Å. Atoms tagged 0 stayed where the potentials put them, and those tagged 2 moved as one body. The undoped stacks' and crystalline oxides' values were calculated beforehand in the DFT code, with the same PAW files. A threshold shift is the vacuum step of a blank, which is the same stack with a layer of HfO₂, less this stack's.", "check_against_measurements": "This method missed its check: for six elements, differences between mean shifts were 0.32 V off, where 0.25 was allowed and predicting no change gives 0.44. That supports a large change's direction, and not its size. The other quantities are unchecked. Measured with Al alone, in other stacks: +40 mV for each 10¹⁴/cm² (Suarez-Segovia et al., IEEE Electron Device Letters), and +0.12 V for 0.56 nm of its oxide (Zheng et al., IEEE Transactions on Electron Devices, 2022). Measured with Sr alone, in other stacks: the most negative of five caps of unknown dose (Kirsch et al., Applied Physics Letters, 2008), whose shifts were 0.25 to 0.6 V in size (Sivasubramani et al., VLSI Symposium 2007).", "limits": "There is no silicon channel, gate metal or fixed charge, and the layer was put at the interface by hand. The potentials have no explicit long-range electrostatics. PET-MAD's energies favour large dipoles more than r²SCAN's do, so it probably exaggerates differences between layers. The slab's free faces can set its gap. The melt's height is fixed by an assumed volume for each oxide, which the added thickness mostly repeats.", "note": "This is one small glass. Its step scatters from glass to glass by 0.6 to 1.2 V, depending on the layer, so only the mean of many is a prediction. A state's shares are as the DFT code divides it among the atoms, and another division would give other shares.", "zero_of_the_shifts": "The blank only adds HfO₂ to HfO₂, which should shift nothing, yet its vacuum step lies 0.26 ± 0.05 V from that of the stack with no layer, for an unknown cause. So the zero of these shifts is unsure by about that much, and those from the blank were mostly more negative than the measured ones.", "threshold_shift_of_all_cells_V": {"mean": -0.864, "standard_error": 0.083, "cells": 128, "mean_from_the_stack_with_no_layer": -0.599}, "r2SCAN": {"vacuum_step_hafnia_less_silica_eV": -2.22, "slab_gap_eV": 2.817, "highest_filled_state_shares": {"O": 0.95, "Si": 0.04, "Hf": 0.0, "Al": 0.0, "Sr": 0.02}, "lowest_empty_state_shares": {"O": 0.47, "Si": 0.0, "Hf": 0.46, "Al": 0.03, "Sr": 0.03}, "threshold_shift_V": 1.075, "largest_force_left_eV_per_angstrom": 0.783, "dopants": {"Al": {"effective_coordination_number": 3.96, "oxygen_bond_angstrom": 1.76, "share_of_its_oxygens_on_Si": 0.5, "share_of_its_oxygens_on_Hf": 0.5}, "Sr": {"effective_coordination_number": 5.01, "oxygen_bond_angstrom": 2.495, "share_of_its_oxygens_on_Si": 0.52, "share_of_its_oxygens_on_Hf": 0.61}}, "Si_O_Si_bridges": 41, "oxygens_on_one_Si": 14, "O_O_bonds": 0}, "structure_from_the_learned_potentials": {"cell_angstrom": [10.5, 10.5, 29.0], "elements": "O O O O O O O O O Si O O Si Si O Si Si Si O O O O O O O Si O O O O O Si O O O O O O O O O O Si Si Si O Si O O O Si O O O Si Si O O Si Si Si O Si O Si Si O O Si O Si Si O Hf O O Hf Hf Hf O O Hf Hf O O O O Hf O O O O Hf Hf Hf Hf Hf O O O O Hf Hf O O O Hf O Hf O O O Hf Hf O O Hf O O Hf O Hf O O O Hf Hf O O O O O O Hf O O O O O O O O O O O Al Sr O Al Sr Sr Sr Sr O O O O O Sr O O", "tags": "01101110110101000101001000100111001000011100110111111101000100000100111121112212122111121122111111222112222212221121222222121221111122122212111111111111111111111", "positions_angstrom": [[2.528, 2.356, 7.928], [4.013, 7.177, 12.369], [8.16, 10.192, 10.678], [9.384, 2.866, 5.655], [3.91, 4.784, 10.1], [9.518, 1.504, 11.772], [1.179, 7.381, 12.628], [5.701, 1.542, 8.313], [4.87, 2.331, 10.658], [0.958, 8.735, 11.844], [9.777, 0.232, 5.925], [0.28, 4.171, 11.831], [1.121, 2.605, 8.702], [10.408, 0.919, 12.979], [4.651, 5.591, 5.385], [5.046, 5.304, 8.54], [5.757, 1.38, 6.7], [8.975, 9.079, 9.836], [10.267, 6.33, 7.741], [0.416, 9.917, 12.83], [6.161, 8.542, 8.043], [0.676, 4.146, 8.545], [7.346, 6.48, 14.505], [8.3, 8.687, 6.373], [2.06, 7.514, 8.526], [2.782, 2.344, 6.309], [4.156, 9.636, 13.207], [6.246, 7.569, 5.6], [6.214, 5.723, 7.508], [7.74, 7.932, 9.916], [10.328, 8.618, 10.634], [9.292, 4.837, 11.611], [2.756, 3.814, 5.621], [6.211, 10.37, 6.226], [7.53, 2.128, 10.007], [10.495, 1.789, 7.86], [9.468, 9.701, 8.379], [2.093, 6.323, 6.216], [4.251, 1.66, 6.087], [2.489, 9.094, 11.233], [1.291, 2.245, 10.264], [5.264, 8.871, 10.766], [6.706, 8.83, 6.546], [8.045, 3.649, 6.242], [3.976, 8.697, 11.866], [2.819, 3.569, 12.033], [3.29, 5.213, 6.204], [3.638, 9.14, 15.893], [9.795, 1.181, 14.444], [5.352, 6.623, 9.605], [4.243, 3.73, 11.238], [6.011, 4.043, 9.086], [7.006, 1.434, 12.45], [9.142, 6.134, 12.592], [1.117, 7.121, 7.255], [8.007, 1.185, 11.225], [1.428, 1.684, 5.66], [7.371, 4.934, 5.413], [9.78, 4.975, 8.507], [1.366, 2.973, 11.701], [6.162, 5.963, 5.902], [6.855, 2.518, 6.265], [9.676, 9.382, 6.809], [8.59, 4.231, 7.681], [10.389, 1.69, 6.229], [6.105, 8.056, 9.558], [3.717, 4.89, 7.734], [0.492, 8.458, 6.563], [4.328, 10.106, 14.747], [9.315, 5.277, 10.041], [6.033, 2.52, 9.509], [8.83, 5.977, 14.232], [3.572, 9.136, 23.615], [3.475, 4.404, 17.688], [10.465, 2.732, 19.587], [4.949, 5.83, 17.798], [1.823, 2.735, 23.184], [1.824, 7.984, 23.182], [0.22, 4.122, 18.221], [7.075, 6.695, 23.551], [3.713, 2.859, 19.476], [3.572, 5.32, 22.084], [5.323, 7.983, 23.183], [1.88, 0.132, 17.958], [5.33, 4.157, 12.373], [7.43, 1.734, 16.59], [7.064, 6.124, 19.688], [0.077, 0.07, 22.084], [9.207, 0.337, 17.941], [3.192, 8.114, 19.156], [0.071, 3.886, 23.608], [5.322, 9.45, 21.795], [1.976, 1.624, 19.442], [5.408, 1.765, 19.435], [5.106, 6.934, 19.404], [0.146, 9.553, 18.354], [8.662, 2.576, 15.294], [7.065, 0.355, 19.956], [0.074, 6.696, 23.551], [3.574, 1.446, 23.557], [1.824, 4.2, 21.793], [3.788, 9.644, 17.967], [5.571, 1.846, 15.833], [8.825, 9.454, 21.791], [1.825, 1.473, 21.603], [8.826, 6.725, 21.597], [8.823, 2.733, 23.177], [0.074, 9.138, 23.609], [8.715, 1.535, 19.482], [7.07, 3.884, 23.604], [5.32, 1.471, 21.597], [7.074, 1.444, 23.548], [8.975, 6.812, 19.482], [1.773, 6.815, 19.53], [5.323, 6.722, 21.599], [8.882, 8.134, 17.847], [5.321, 2.734, 23.178], [8.822, 4.203, 21.79], [8.829, 1.474, 21.595], [0.073, 5.319, 22.082], [1.826, 6.722, 21.599], [7.073, 0.068, 22.082], [0.206, 0.266, 20.016], [3.573, 3.887, 23.61], [0.897, 8.032, 17.122], [7.072, 5.32, 22.082], [3.573, 0.069, 22.088], [10.482, 5.478, 19.969], [6.672, 3.022, 14.552], [5.514, 8.583, 18.392], [3.499, 5.654, 19.976], [3.641, 0.302, 19.88], [1.826, 9.448, 21.791], [8.824, 7.986, 23.179], [7.172, 2.85, 19.219], [3.573, 6.695, 23.554], [0.074, 1.445, 23.554], [5.321, 4.201, 21.788], [5.112, 0.688, 17.702], [7.074, 9.136, 23.608], [9.87, 3.112, 16.745], [1.864, 2.934, 17.811], [9.334, 5.686, 17.717], [9.971, 6.793, 15.092], [5.04, 3.224, 17.138], [6.689, 3.121, 12.793], [6.991, 4.652, 17.425], [1.206, 1.917, 12.929], [9.936, 7.125, 16.778], [7.199, 9.729, 17.117], [2.183, 6.345, 10.479], [2.236, 6.959, 14.79], [6.308, 6.422, 12.303], [9.035, 4.397, 14.592], [2.886, 4.624, 15.827], [0.118, 8.064, 19.775], [7.994, 3.985, 11.989], [5.885, 10.354, 15.148], [1.789, 2.518, 15.366], [3.766, 1.151, 14.983], [1.69, 5.54, 18.014]]}, "structure_after_r2SCAN": {"cell_angstrom": [10.5, 10.5, 29.0], "elements": "O O O O O O O O O Si O O Si Si O Si Si Si O O O O O O O Si O O O O O Si O O O O O O O O O O Si Si Si O Si O O O Si O O O Si Si O O Si Si Si O Si O Si Si O O Si O Si Si O Hf O O Hf Hf Hf O O Hf Hf O O O O Hf O O O O Hf Hf Hf Hf Hf O O O O Hf Hf O O O Hf O Hf O O O Hf Hf O O Hf O O Hf O Hf O O O Hf Hf O O O O O O Hf O O O O O O O O O O O Al Sr O Al Sr Sr Sr Sr O O O O O Sr O O", "tags": "01101110110101000101001000100111001000011100110111111101000100000100111121112212122111121122111111222112222212221121222222121221111122122212111111111111111111111", "positions_angstrom": [[2.528, 2.356, 7.928], [4.208, 7.571, 12.61], [8.084, 10.187, 10.618], [9.384, 2.866, 5.655], [3.901, 4.766, 10.2], [9.513, 1.446, 11.718], [1.272, 7.438, 12.509], [5.701, 1.542, 8.313], [4.911, 2.32, 10.671], [0.986, 8.824, 11.807], [9.777, 0.232, 5.925], [0.391, 4.165, 11.74], [1.121, 2.605, 8.702], [10.333, 0.938, 13.016], [4.651, 5.591, 5.385], [5.046, 5.304, 8.54], [5.757, 1.38, 6.7], [8.957, 9.086, 9.823], [10.267, 6.33, 7.741], [0.405, 9.934, 12.883], [6.161, 8.542, 8.043], [0.676, 4.146, 8.545], [7.701, 6.217, 14.649], [8.3, 8.687, 6.373], [2.06, 7.514, 8.526], [2.782, 2.344, 6.309], [4.232, 10.167, 12.921], [6.246, 7.569, 5.6], [6.214, 5.723, 7.508], [7.748, 7.905, 9.917], [10.318, 8.702, 10.646], [9.4, 4.847, 11.573], [2.756, 3.814, 5.621], [6.211, 10.37, 6.226], [7.562, 2.162, 9.968], [10.495, 1.789, 7.86], [9.468, 9.701, 8.379], [2.093, 6.323, 6.216], [4.251, 1.66, 6.087], [2.523, 9.218, 11.222], [1.328, 2.179, 10.239], [5.27, 8.955, 10.661], [6.706, 8.83, 6.546], [8.045, 3.649, 6.242], [4.061, 8.966, 11.825], [2.869, 3.444, 12.101], [3.29, 5.213, 6.204], [3.535, 9.812, 15.535], [9.652, 1.286, 14.429], [5.317, 6.627, 9.61], [4.289, 3.691, 11.299], [5.991, 4.055, 9.101], [6.998, 1.458, 12.39], [9.323, 6.082, 12.622], [1.117, 7.121, 7.255], [7.996, 1.178, 11.176], [1.428, 1.684, 5.66], [7.371, 4.934, 5.413], [9.78, 4.975, 8.507], [1.41, 2.903, 11.659], [6.162, 5.963, 5.902], [6.855, 2.518, 6.265], [9.676, 9.382, 6.809], [8.59, 4.231, 7.681], [10.389, 1.69, 6.229], [6.112, 8.047, 9.548], [3.717, 4.89, 7.734], [0.492, 8.458, 6.563], [4.319, 10.743, 14.429], [9.354, 5.332, 10.03], [6.046, 2.526, 9.499], [9.224, 5.892, 14.267], [3.419, 9.947, 23.085], [3.392, 5.121, 17.391], [10.468, 3.567, 19.334], [4.802, 6.593, 17.292], [1.67, 3.547, 22.654], [1.671, 8.796, 22.652], [0.068, 4.908, 17.912], [6.922, 7.506, 23.021], [3.448, 3.636, 19.005], [3.419, 6.132, 21.554], [5.17, 8.795, 22.653], [1.739, 0.878, 17.462], [5.39, 4.119, 12.446], [7.123, 2.29, 16.764], [6.94, 7.008, 19.159], [-0.076, 0.882, 21.554], [9.302, 1.34, 17.113], [3.111, 8.896, 18.892], [-0.082, 4.697, 23.078], [5.169, 10.262, 21.265], [1.779, 2.402, 18.946], [5.273, 2.619, 18.924], [4.953, 7.674, 18.926], [0.01, 10.386, 17.822], [8.729, 2.697, 15.602], [6.991, 1.166, 19.327], [-0.079, 7.508, 23.021], [3.422, 2.257, 23.027], [1.671, 5.011, 21.263], [3.583, 10.365, 17.586], [5.449, 2.497, 15.632], [8.673, 10.266, 21.261], [1.673, 2.284, 21.073], [8.674, 7.537, 21.066], [8.67, 3.545, 22.647], [-0.079, 9.949, 23.078], [8.534, 2.527, 18.873], [6.918, 4.695, 23.074], [5.167, 2.283, 21.067], [6.922, 2.256, 23.018], [8.858, 7.676, 18.992], [1.608, 7.649, 18.953], [5.17, 7.534, 21.069], [8.917, 8.976, 17.237], [5.169, 3.546, 22.648], [8.67, 5.014, 21.259], [8.676, 2.286, 21.065], [-0.08, 6.131, 21.552], [1.673, 7.533, 21.069], [6.921, 0.879, 21.552], [-0.051, 1.068, 19.442], [3.42, 4.698, 23.08], [0.981, 8.69, 16.929], [6.92, 6.131, 21.552], [3.42, 0.88, 21.558], [10.381, 6.323, 19.482], [7.034, 3.253, 14.489], [5.34, 9.313, 17.948], [3.326, 6.382, 19.422], [3.434, 1.083, 19.419], [1.673, 10.26, 21.261], [8.672, 8.798, 22.649], [6.922, 3.778, 19.1], [3.42, 7.506, 23.024], [-0.079, 2.256, 23.024], [5.168, 5.012, 21.258], [4.82, 1.388, 17.304], [6.921, 9.947, 23.078], [8.989, 3.895, 17.253], [1.553, 3.651, 17.249], [9.265, 6.527, 17.338], [10.28, 6.996, 14.871], [5.035, 3.895, 17.006], [6.853, 3.143, 12.751], [6.957, 5.448, 16.991], [1.152, 1.899, 12.904], [10.037, 7.812, 16.378], [7.05, 10.422, 16.932], [2.233, 6.403, 10.451], [2.506, 7.401, 14.599], [6.381, 6.426, 12.51], [9.719, 4.358, 14.717], [3.1, 5.195, 15.428], [-0.041, 8.915, 19.319], [8.092, 4.027, 11.94], [5.848, 11.003, 14.935], [1.85, 3.34, 14.814], [3.777, 1.811, 14.585], [1.592, 6.26, 17.478]]}, "run_times": ["melt and quench of 2 cells with the learned potential PET-MAD, 64 runs (161 atoms): 2,512 to 5,317 s each on 4 vCPUs (AMD EPYC, Intel Xeon).", "r²SCAN relaxation, 128 runs (161 atoms): 124 to 1,238 s each on 16 vCPUs (AMD EPYC, Intel Xeon).", "HSE06 single point, 4 runs (161 atoms): 548 to 778 s each on 16 vCPUs (AMD EPYC, Intel Xeon)."]}